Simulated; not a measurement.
{"formula": "TiO2", "space_group": "P4_2/mnm", "property": "a dopant's or impurity's charge states, levels and formation energy", "of": {"defect": "Br on O's site"}, "series": ["Guests on O's site in TiO2 (P4_2/mnm)", "Br on O's site in different crystals"], "results": {"r²SCAN": {"method": {"name": "r²SCAN supercell at one k-point, searched from several starting structures in PBEsol, corrected for its size, and set against HSE06's band edges, with the energies of the states that are stable or nearly so from a larger supercell of 192 atoms", "program": "VASP 6.6.1 for the supercells and the alignment of the band edges, and our DFT code for the host's permittivities, gap in HSE06 and competing phases, with our own scripts for the search, the relaxations and the size correction", "known_error": "As it's run here, 16 levels of single donors were 0.12 eV from measured ones on average, or 39% of their mean depth. It gave no value for 4 more, which may be the harder ones. The tests of the method as it's run here weren't blind: the calculation, and our rules for which values count, were refined after results on those cases had been seen, though nothing was fitted to them. With earlier builds and no larger supercell, a blind test missed our pass mark on 20 donors, whose depths were 0.15 eV from measured ones on average (75% of the mean depth). Formation energies were checked only for 8 interstitial 3d metals in Si, and were 0.43 eV (16%) from measured ones on average, and mostly too low.", "formation_energies": "They are VASP's, all lowered by 0.29 eV, which is our DFT code's difference from it on single points at a charge of +1, each with its own elements. That is because VASP's PAW files here are lighter."}, "values": {"host_band_gap_in_HSE06_eV": 3.38, "stable_charges": [1, 0], "further_charges_may_be_stable": true, "transition_levels": [{"charges": "+1/0", "rests_on": "the carrier's orbital in the distorted cell without it, which avoids self-interaction", "above_valence_band_eV": 3.21, "below_conduction_band_eV": 0.17, "kind": "electron localised at the defect"}], "formation_energy_with_fermi_level_at_valence_band_top_eV": {"+1": 0.17, "0": 3.37}, "formation_energy_with_fermi_level_in_mid_gap_eV": 1.85, "growth_for_these_energies": {"favours_the_defect": "most", "chemical_potentials_from_elements_at_0_K_eV": {"Br": -1.1, "O": -3.71}, "in_equilibrium_with": ["solid TiBr₃ (structure by analogy)", "solid Ti₉O₁₇ from the Materials Project"]}, "unpaired_electrons": {"+1": 0, "0": 1}, "capture_of_a_carrier": {"charge_before": 0, "captures": "hole", "zero_phonon_line_eV": 3.21, "relaxation_energy_eV": 0.62, "mean_phonon_energy_meV": 80, "huang_rhys_factor": 7.7, "classical_barrier_to_nonradiative_capture_eV": 2.72, "emission_peak_if_radiative_eV": 2.59, "emission_width_at_300_K_eV": 0.55}}, "bader_charges": {"method": "Bader's partition of r²SCAN's density in our DFT code, on VASP's structures and spins, in units of e. They are usually much smaller than formal charges.", "by_the_cell's_charge": {"+1": {"guest": -0.45, "atom_that_it_replaces": -1.19, "nearest_neighbours": [{"element": "Ti", "count": 3, "mean_charge": 2.28, "in_the_perfect_crystal": 2.38}, {"element": "O", "count": 5, "mean_charge": -1.17, "in_the_perfect_crystal": -1.19}]}}}, "second_code": {"method": "Our DFT code repeated the stable states in r²SCAN as single points on VASP's structures and spins, with its own PAW files and its own energies of the elements. It then searched each for a lower electronic state, with the spin free and the atoms held. The structures, the band edges, any change in a larger supercell and any hydrogen-like estimate are taken from the first calculation, so those aren't checked. For a localised carrier only the closed shell at its structure was repeated, since its energy is taken from that.", "levels_above_valence_band": {"(+1/0)": {"VASP_eV": 3.21, "dft_eV": 3.24, "difference_as_percent_of_the_gap": 1.0}}, "formation_energy_from_the_elements_in_mid_gap": {"VASP_eV": 4.75, "dft_eV": 4.46, "difference_as_percent": -6.2}, "search_by_charge": {"+1": "It found no state more than 0.05 eV lower."}}}, "HSE06": {"method": {"name": "HSE06 supercell at one k-point, with the atoms relaxed from where r²SCAN left them after a search in PBEsol, and corrected for its size, with r²SCAN's changes of energy in a larger supercell of 192 atoms", "program": "Our DFT code, after the semilocal runs in VASP 6.6.1, with our own scripts for the search, the relaxations and the size correction", "known_error": "As it's run here, 19 levels of single donors were 0.10 eV from measured ones on average, or 32% of their mean depth. It gave no value for 1 more, which may be the harder ones. The tests of the method as it's run here weren't blind: the calculation, and our rules for which values count, were refined after results on those cases had been seen, though nothing was fitted to them. With an earlier build of VASP, no larger supercell and the atoms held, a blind test missed our pass mark on 20 donors, whose depths were 0.13 eV from measured ones on average (59% of the mean depth)."}, "values": {"host_band_gap_eV": 3.42, "stable_charges": [1, 0], "further_charges_may_be_stable": true, "transition_levels": [{"charges": "+1/0", "above_valence_band_eV": 3.22, "below_conduction_band_eV": 0.2}], "capture_of_a_carrier": {"charge_before": 0, "captures": "hole", "zero_phonon_line_eV": 3.22, "relaxation_energy_eV": 0.85, "mean_phonon_energy_meV": 81, "huang_rhys_factor": 10.5, "classical_barrier_to_nonradiative_capture_eV": 1.65, "emission_peak_if_radiative_eV": 2.37, "emission_width_at_300_K_eV": 0.64}}}, "DD-RSH-CAM": {"method": {"name": "DD-RSH-CAM supercell at one k-point, with the atoms relaxed from where r²SCAN left them after a search in PBEsol, and corrected for its size, with r²SCAN's changes of energy in a larger supercell of 192 atoms", "program": "Our DFT code, after the semilocal runs in VASP 6.6.1, with our own scripts for the search, the relaxations and the size correction", "known_error": "As it's run here, 20 levels of single donors were 0.15 eV from measured ones on average, or 50% of their mean depth, and mostly too deep. The tests of the method as it's run here weren't blind: the calculation, and our rules for which values count, were refined after results on those cases had been seen, though nothing was fitted to them. With an earlier build of VASP, no larger supercell and the atoms held, a blind test missed our pass mark on 17 donors, whose depths were 0.19 eV from measured ones on average (79% of the mean depth)."}, "values": {"host_band_gap_eV": 4.12, "stable_charges": [1, 0], "further_charges_may_be_stable": true, "transition_levels": [{"charges": "+1/0", "above_valence_band_eV": 3.47, "below_conduction_band_eV": 0.65}], "capture_of_a_carrier": {"charge_before": 0, "captures": "hole", "zero_phonon_line_eV": 3.47, "relaxation_energy_eV": 0.94, "mean_phonon_energy_meV": 84, "huang_rhys_factor": 11.3, "classical_barrier_to_nonradiative_capture_eV": 1.68, "emission_peak_if_radiative_eV": 2.52, "emission_width_at_300_K_eV": 0.69}}}}, "agreement": "The functionals r²SCAN, HSE06 and DD-RSH-CAM agree that this defect can turn positive (a donor level), and that it is stable at a charge of +1 and 0. A level counts here however deep it is, and needn't dope the crystal. Further charges may be stable in each. The one level that can be compared is (+1/0): r²SCAN, HSE06 and DD-RSH-CAM put it 95%, 94% and 84% of the way up their gaps, and differ by 11% of the gap. These results aren't independent: the hybrids start from r²SCAN's structures and spins, or from each other's, and try no other charge, and r²SCAN takes HSE06's band edges.", "formation_energy_from_the_elements_in_mid_gap": {"about": "The guest comes from its element at 0 K, and any atom that it replaces returns to its own, so no compound limits their chemical potentials. The Fermi level is in the middle of HSE06's gap, and each method has its own lowest charge there. The elements have r²SCAN's structures and magnetic orders in each method, but for weak moments and moves worth under 0.05 eV, and any change that r²SCAN found in a larger supercell is added in each. Unless it's noted otherwise, the r²SCAN and rev-vdW-DF2 values are VASP's, shifted by our DFT code's difference from it on single points in r²SCAN. The HSE06 value comes from the same code and supercells as its levels, with no dispersion forces. The rev-vdW-DF2 value comes from single points in VASP on r²SCAN's structures and spins, at each charge within 0.5 eV of the lowest in r²SCAN. HSE06's and rev-vdW-DF2's formation energies haven't been checked against measurements. The shift of VASP's values is 0.29 eV downwards.", "r²SCAN": {"program": "VASP, shifted towards our DFT code", "charge": 1, "energy_eV": 4.46}, "HSE06": {"program": "our DFT code", "charge": 1, "energy_eV": 4.03, "by_charge_with_fermi_level_at_valence_band_top_eV": {"+1": 2.32, "0": 5.54}}, "rev-vdW-DF2": {"program": "VASP, shifted towards our DFT code", "charge": 1, "energy_eV": 4.39}, "agreement": {"on_the_sign": "they agree", "spread_eV": 0.43, "spread_as_percent_of_the_mean_size": 10}}, "explaining_quantities": {"about": "These are for the first supercell, and the charges that came out stable, except those whose energy is only an estimate. Each functional relaxes from the last one's structure, and stops once it's predicted to gain under 8 meV more (16 in r²SCAN, after its first step), so distances may be a few hundredths of an Å off its own minimum, or still the last one's. One k-point can split bonds that should be equal, by as much as 6% for a soft centre in a narrow gap, and so a splitting of that size doesn't show a real distortion. A guest's move off its site may be false too. Orbitals are Kohn–Sham ones at the supercell's one k-point, which misses the band edges, and count from that functional's own valence-band top with no correction for the cell's charge, so they aren't transition levels. The nearest atoms needn't all be bonded.", "host_band_edges_on_r²SCAN's_structure_with_the_mean_potentials_aligned": {"r²SCAN": {"valence_band_top_eV": 0.0, "conduction_band_bottom_eV": 2.19}, "HSE06": {"valence_band_top_eV": -0.63, "conduction_band_bottom_eV": 2.75}}, "r²SCAN": {"moments_and_shares": "within VASP's atomic spheres", "nearest_atoms_of_the_replaced_atom_Å": {"Ti": [1.95, 1.95, 1.98]}, "by_charge": {"+1": {"nearest_atoms_Å": {"Ti": [2.36, 2.39, 2.4], "O": [2.7, 2.71, 2.73, 2.75, 2.76, 2.93, 2.95, 2.95]}, "guest_off_its_site_Å": 0.32, "largest_move_of_a_host_atom_Å": 0.49, "the_cell's_moment_μB": 0, "highest_filled_orbital": {"eV": -0.1, "percent_on_the_guest": 15}, "lowest_empty_orbital": {"eV": 2.4, "percent_on_the_guest": 0}}, "0": {"nearest_atoms_Å": {"Ti": [2.37, 2.4, 2.41], "O": [2.68, 2.71, 2.73, 2.73, 2.76, 2.92, 2.93, 2.94, 2.95]}, "guest_off_its_site_Å": 0.33, "largest_move_of_a_host_atom_Å": 0.49, "percent_of_the_trapped_carrier_on_the_guest": 0}}}, "HSE06": {"moments_and_shares": "Hirshfeld's and Voronoi's, in our DFT code", "nearest_atoms_of_the_replaced_atom_Å": {"Ti": [1.94, 1.94, 1.99]}, "by_charge": {"+1": {"nearest_atoms_Å": {"Ti": [2.39, 2.41, 2.41], "O": [2.7, 2.7, 2.71, 2.73, 2.75, 2.93, 2.94, 2.96, 2.97]}, "guest_off_its_site_Å": 0.34, "largest_move_of_a_host_atom_Å": 0.5, "the_cell's_moment_μB": 0, "highest_filled_orbital": {"eV": -0.02, "percent_on_the_guest": 30}, "lowest_empty_orbital": {"eV": 3.65, "percent_on_the_guest": 0}}, "0": {"nearest_atoms_Å": {"Ti": [2.39, 2.4, 2.42], "O": [2.67, 2.72, 2.72, 2.72, 2.76, 2.91, 2.93, 2.94, 2.94]}, "guest_off_its_site_Å": 0.35, "largest_move_of_a_host_atom_Å": 0.5, "the_cell's_moment_μB": 1, "moment_on_the_guest_μB": 0.0, "highest_filled_orbital": {"eV": 2.26, "percent_on_the_guest": 1}, "lowest_empty_orbital": {"eV": 3.66, "percent_on_the_guest": 0}}}}, "DD-RSH-CAM": {"moments_and_shares": "Hirshfeld's and Voronoi's, in our DFT code", "nearest_atoms_of_the_replaced_atom_Å": {"Ti": [1.94, 1.94, 1.99]}, "by_charge": {"+1": {"nearest_atoms_Å": {"Ti": [2.39, 2.41, 2.41], "O": [2.7, 2.7, 2.7, 2.73, 2.75, 2.93, 2.95, 2.96, 2.97]}, "guest_off_its_site_Å": 0.34, "largest_move_of_a_host_atom_Å": 0.49, "the_cell's_moment_μB": 0, "highest_filled_orbital": {"eV": 0.05, "percent_on_the_guest": 37}, "lowest_empty_orbital": {"eV": 4.32, "percent_on_the_guest": 0}}, "0": {"nearest_atoms_Å": {"Ti": [2.39, 2.4, 2.41], "O": [2.67, 2.71, 2.72, 2.72, 2.76, 2.91, 2.92, 2.93, 2.94]}, "guest_off_its_site_Å": 0.37, "largest_move_of_a_host_atom_Å": 0.49, "the_cell's_moment_μB": 1, "moment_on_the_guest_μB": 0.0, "highest_filled_orbital": {"eV": 1.98, "percent_on_the_guest": 1}, "lowest_empty_orbital": {"eV": 4.35, "percent_on_the_guest": 0}}}}}, "structure": {"host": {"relaxed_in": "r²SCAN", "relaxed_by": "our DFT code", "cell": {"a": 4.596, "c": 2.953}, "sites": [["Ti", "2a", 0, 0, 0], ["O", "4f", 0.3046, 0.3046, 0]], "starting_structure": "a measured one from the Crystallography Open Database"}, "defect_in_r²SCAN": {"supercell_vectors_Å": [[9.193, 0.0, -2.953], [0.0, 4.596, -8.859], [4.596, 9.193, 0.0]], "the_16_nearest_atoms_from_the_guest_by_charge_Å": {"+1": [["Ti", -2.0, -1.26, 0.02], ["Ti", 0.89, 1.51, 1.63], ["Ti", 0.92, 1.52, -1.61], ["O", -0.75, -2.13, -1.48], ["O", -0.75, -2.12, 1.51], ["O", 1.69, 2.14, 0.02], ["O", 2.3, -0.11, -1.51], ["O", 2.29, -0.1, 1.53], ["O", -2.51, -0.28, -1.47], ["O", -0.09, 0.32, -2.93], ["O", -2.52, -0.28, 1.51], ["O", -0.1, 0.31, 2.95], ["O", 1.64, -2.47, 0.01], ["O", -0.59, 2.61, -1.48], ["O", -0.6, 2.61, 1.51], ["Ti", 3.11, -1.03, 0.02]], "0": [["Ti", -2.01, -1.26, 0.04], ["Ti", 0.93, 1.55, -1.58], ["Ti", 0.84, 1.45, 1.73], ["O", -0.75, -2.11, -1.46], ["O", -0.77, -2.11, 1.51], ["O", 1.68, 2.15, 0.05], ["O", 2.29, -0.1, -1.49], ["O", 2.28, -0.1, 1.55], ["O", -2.51, -0.25, -1.46], ["O", -0.09, 0.35, -2.91], ["O", 1.63, -2.45, 0.02], ["O", -0.14, 0.29, 2.94], ["O", -2.54, -0.27, 1.52], ["O", -0.61, 2.61, -1.46], ["O", -0.62, 2.63, 1.54], ["Ti", 3.09, -1.01, 0.04]]}}}, "notes": {"on all the methods": ["Charges from +1 to −1 were calculated, in a supercell of 78 atoms whose images lie 9.7 Å apart. There, at one mean-value k-point, away from Γ, VASP relaxed 23 defect structures with PBEsol, and then, with r²SCAN, the best at each charge that the defect held. A relaxation stops, often at its first step in the second functional, once it is predicted to gain under 4 meV more in the first or 8 meV in the second (16 after its first step), and that gain is counted. One that runs out of steps may have up to 50 meV left. The size correction (after Kumagai and Oba) uses a static permittivity of over 200. Of the structures in PBEsol, 12 began from random distortions, at a charge of +1. Where PBEsol left other forms near the best there, the lowest few were relaxed in r²SCAN too. That stage found no clearly lower state that is counted.", "At a charge of −1 the extra electrons spread widely from each of the search's usual starting structures that settled in PBEsol, whose conduction band lies too low. So four distorted starting structures were relaxed again at a k-point where that band lies 0.09 eV higher. None gave a settled structure with those electrons localised in the gap. A DX centre isn't ruled out.", "Only the nearest neighbours are listed, so longer bonds may be left out.", "Every value leaves out spin–orbit coupling, which in r²SCAN hardly changes the host's gap.", "The host was relaxed with its symmetry kept. On a coarser k-mesh that both codes took, VASP's gap with the supercell's PAW files differs from our DFT code's in HSE06 by −0.077 eV (−2.3%), and in DD-RSH-CAM by −0.083 eV (−2.1%). The conduction-band bottom is set by our DFT code's gap, so depths below it from VASP's cells would change by as much against VASP's own.", "DD-RSH-CAM's share of exact exchange comes from the electronic permittivity in r²SCAN, and wasn't made self-consistent. Fitted to the screening in the random-phase approximation on r²SCAN's bands, its inverse range is 1.44 Å⁻¹.", "The search can still miss a lower structure. In 91 settled defects of a random sample, twelve further random starting structures at each charge that they held lowered the least energy at some Fermi level by over 0.1 eV in 11, in r²SCAN's first supercell. The median of those falls was 0.4 eV (17% of the gap), and the largest 1.9 eV. Counting unstable charges too, 27 of 424 states fell by over 0.1 eV. This record's values include no such further random structures.", "To scale any error here, 0.1 eV is 3% of this crystal's gap in HSE06. The tests and other runs of ours that the methods' notes cite mostly used earlier builds of the programs."], "on r²SCAN": ["Aligned by the mean electrostatic potential, HSE06's valence-band top lies 0.63 eV below r²SCAN's, and its conduction-band bottom 0.56 eV above r²SCAN's, whose gap is 2.19 eV with the supercell's settings. Unless it is said below, a deep level stays put while those edges move, so its depth changes by that edge's shift.", "With r²SCAN, VASP also relaxed the states that are stable or nearly so in a larger supercell, of 192 atoms whose images lie 13.0 Å apart, and corrected them likewise. That changed their energies by +0.05 eV at +1 and +0.07 eV at 0 with the electron trapped. The results include those changes, while the structures and the relaxation that follows a capture are the first cell's. Any other charge takes the change of the nearest one that was repeated without a trapped carrier. Counting from the valence-band top, the first cell alone gave (+1/0) at 3.18 eV.", "At the level (+1/0) the electron is localised on a single Ti (one with 6 O neighbours). Its energy is taken from the orbital that it fills, in the distorted cell with that orbital empty, since r²SCAN would spread it out, and moves with the conduction-band bottom from r²SCAN to HSE06. It isn't known whether the defect can turn negative, since no starting structure put a second electron into the first one's distortion.", "At a charge of +1, it has 3 Ti at 2.36 to 2.40 Å and 5 O at 2.70 to 2.76 Å, where O had 3 Ti at 1.95 to 1.98 Å and 5 O at 2.54 to 2.78 Å, and lies 0.3 Å off the site. At a charge of 0 the defect has the localised electron. 49% of its orbital is on one Ti, with 28% in all on two more Ti nearby. The first Ti's 6 bonds to O, of 1.90 to 1.98 Å, lengthen by between 0.00 and 0.08 Å. Farther out, two Ti at 2.89 Å move most, by 0.11 Å.", "At a charge of 0 the defect can capture a hole from the valence-band top, which frees 3.21 eV. The atoms then move, by 1.5 amu^½ Å in mass-weighted distance, and give 0.62 eV to phonons, so the emission peaks at 2.59 eV. Of that relaxation, 0.24 eV is the correction for the cell's size, mostly for the ions' polarisation beyond it. The motion and its forces are only those within the cell. By the forces that set off that motion, the phonons' mean energy is 80 meV, and so the Huang–Rhys factor is 7.7. That makes the band 0.52 eV wide at half its height in the cold, and 0.55 eV at 300 K. The two states' parabolas cross 2.7 eV up, which is the classical barrier to capture without light. Any error in HSE06's gap passes into these energies. Stiff modes rule the phonons' mean energy, so the Huang–Rhys factor is a lower bound. In our tests of an earlier version of this method in GaN, emission peaks were 0.15 to 0.9 eV too low, or 4 to 26% of its gap.", "Br₂ and O₂ are taken as no richer than at 1000 K and 1 bar, and all else is at 0 K.", "The supercell's shape and volume were held, and the strain around this Br reaches its images, so the formation energies may be too high or too low.", "In such a compound of Ti, HSE06's gap may be too wide as well as too narrow, and the levels' depths err with it. The edges' error also passes into the formation energies of charged states, and of those with a shallow or localised carrier.", "The chemical potentials rest on energies at 0 K in r²SCAN, by our DFT code, of the elements, the host and any competing phases, each relaxed within its symmetry and searched for lower magnetic states in small cells. Those phases were picked from lists of known and predicted crystals by earlier calculations and learned potentials' estimates, so one may have been missed. Unmeasured cells that seem to be only the host with a little of the guest weren't counted."], "on HSE06": ["Our DFT code then relaxed the perfect cell and two of the defect's structures in HSE06, on the same lattice. The perfect cell's atoms moved by up to 0.02 Å, which gained 0.06 eV, and the defect's structures were given the same moves beforehand. The valence-band top and the gap of 3.42 eV are HSE06's by our DFT code for the crystal's own cell, whose atoms were relaxed likewise, but on a k-mesh and with its symmetry kept. That widened the gap by 0.04 eV.", "At each structure's end our DFT code searched for a lower electronic state, with the net spin free. The atoms were held in that search, so it can miss a state that is lower only once they have moved. For the states that count it found none more than 0.03 eV lower.", "With r²SCAN, VASP also relaxed the states that are stable or nearly so in a larger supercell, of 192 atoms whose images lie 13.0 Å apart, and corrected them likewise. That changed their energies by +0.05 eV at +1 and +0.07 eV at 0. HSE06 wasn't run in that cell, and its energies at those charges are given the same changes. Any other charge takes the change of the nearest one that was repeated without a trapped carrier. Where its own electron is spread and not trapped, that state takes the change of the one without it.", "As the Fermi level rises through the gap, the defect's charge goes from +1 to 0. (+1/0) lies 3.22 eV above the valence-band top and 0.20 eV below the conduction-band bottom. No negative state was found to be stable in the gap (but no starting structure put a second electron into the first one's distortion).", "Counting from the valence-band top, the study from r²SCAN's energies, in HSE06's gap of 3.38 eV on r²SCAN's structure, has (+1/0) at 3.21 eV. That study's energy at a charge of 0 isn't plain r²SCAN's, whose self-interaction tends to spread a carrier. The trapped electron's energy is taken from its orbital, as calculated in the same structure without that carrier.", "At a charge of +1, it has 3 Ti at 2.40 Å and 5 O at 2.70 to 2.75 Å, where O had 3 Ti at 1.94 to 1.99 Å and 5 O at 2.52 to 2.78 Å, and lies 0.3 Å off the site. At a charge of 0, with one unpaired electron and 67% of the atoms' spin on one Ti, it has 3 Ti at 2.40 Å and 6 O at 2.67 to 2.91 Å, where O had 3 Ti at 1.94 to 1.99 Å and 6 O at 2.52 to 2.78 Å, and lies 0.4 Å off the site.", "The defect's own relaxation in HSE06 gained 0.10 eV at +1 and 0.13 eV at 0.", "At a charge of 0 the defect can capture a hole from the valence-band top, which frees 3.22 eV. The atoms then move, by 1.7 amu^½ Å in mass-weighted distance, and give 0.85 eV to phonons, so the emission peaks at 2.37 eV. Of that relaxation, 0.19 eV is the correction for the cell's size, mostly for the ions' polarisation beyond it. The motion and its forces are only those within the cell. By the forces that set off that motion, the phonons' mean energy is 81 meV, and so the Huang–Rhys factor is 11. That makes the band 0.62 eV wide at half its height in the cold, and 0.64 eV at 300 K. The two states' parabolas cross 1.7 eV up, which is the classical barrier to capture without light. Any error in HSE06's gap passes into these energies. Stiff modes rule the phonons' mean energy, so the Huang–Rhys factor is a lower bound. This hybrid's light, as it's calculated here, wasn't checked against measurement.", "In such a compound of Ti, HSE06's gap may be too wide as well as too narrow, and the levels' depths err with it."], "on DD-RSH-CAM": ["Our DFT code then relaxed the perfect cell and two of the defect's structures in DD-RSH-CAM, on the same lattice. The perfect cell's atoms moved by up to 0.02 Å, which gained 0.12 eV, and the defect's structures were given the same moves beforehand. The valence-band top and the gap of 4.12 eV are DD-RSH-CAM's by our DFT code for the crystal's own cell, whose atoms were relaxed likewise, but on a k-mesh and with its symmetry kept. That widened the gap by 0.07 eV. DD-RSH-CAM's share of exact exchange falls from 100% at short range to 14% at long range, which is the inverse of the crystal's electronic permittivity, and is half way between at 0.3 Å. Where a band edge is made of d levels whose shell isn't full, DD-RSH-CAM's gap can be far too wide: by 1 to 3 eV in the monoxides from MnO to NiO (Liu et al., 2020, J. Phys.: Condens. Matter 32, 015502). In our tests it is 0.7 eV too wide in TiO₂, whose shell is empty, and in LiCoO₂, whose cobalt has no moment, it is 6.5 eV where HSE06 gives 4.2.", "At each structure's end our DFT code searched for a lower electronic state, with the net spin free. The atoms were held in that search, so it can miss a state that is lower only once they have moved. For the states that count it found none more than 0.03 eV lower.", "With r²SCAN, VASP also relaxed the states that are stable or nearly so in a larger supercell, of 192 atoms whose images lie 13.0 Å apart, and corrected them likewise. That changed their energies by +0.05 eV at +1 and +0.07 eV at 0. DD-RSH-CAM wasn't run in that cell, and its energies at those charges are given the same changes. Any other charge takes the change of the nearest one that was repeated without a trapped carrier. Where its own electron is spread and not trapped, that state takes the change of the one without it.", "As the Fermi level rises through the gap, the defect's charge goes from +1 to 0. (+1/0) lies 3.47 eV above the valence-band top and 0.65 eV below the conduction-band bottom. No negative state was found to be stable in the gap (but no starting structure put a second electron into the first one's distortion).", "Counting from the valence-band top, the study from r²SCAN's energies, in HSE06's gap of 3.4 eV, has (+1/0) at 3.21 eV. That puts (+1/0) 0.17 eV below HSE06's conduction-band bottom. That study's energy at a charge of 0 isn't plain r²SCAN's, whose self-interaction tends to spread a carrier. The trapped electron's energy is taken from its orbital, as calculated in the same structure without that carrier.", "At a charge of +1, it has 3 Ti at 2.40 Å and 5 O at 2.70 to 2.75 Å, where O had 3 Ti at 1.94 to 2.00 Å and 5 O at 2.51 to 2.78 Å, and lies 0.3 Å off the site. At a charge of 0, with one unpaired electron and 77% of the atoms' spin on one Ti, it has 3 Ti at 2.39 to 2.41 Å and 6 O at 2.67 to 2.91 Å, where O had 3 Ti at 1.94 to 2.00 Å and 6 O at 2.51 to 2.78 Å, and lies 0.4 Å off the site.", "The defect's own relaxation in DD-RSH-CAM gained 0.11 eV at +1 and 0.24 eV at 0.", "At a charge of 0 the defect can capture a hole from the valence-band top, which frees 3.47 eV. The atoms then move, by 1.5 amu^½ Å in mass-weighted distance, and give 0.94 eV to phonons, so the emission peaks at 2.52 eV. Of that relaxation, 0.19 eV is the correction for the cell's size, mostly for the ions' polarisation beyond it. The motion and its forces are only those within the cell. By the forces that set off that motion, the phonons' mean energy is 84 meV, and so the Huang–Rhys factor is 11. That makes the band 0.66 eV wide at half its height in the cold, and 0.69 eV at 300 K. The two states' parabolas cross 1.7 eV up, which is the classical barrier to capture without light. Any error in DD-RSH-CAM's gap passes into these energies. Stiff modes rule the phonons' mean energy, so the Huang–Rhys factor is a lower bound. This hybrid's light, as it's calculated here, wasn't checked against measurement."]}, "run_times": ["HSE06 single point, with a search for lower states, in our DFT code (78 atoms): 280 s on 8 vCPUs (AMD EPYC).", "HSE06 relaxation, with a search for lower states, in our DFT code (78 atoms): 139 s on 8 vCPUs (AMD EPYC).", "HSE06 band edges of the host in our DFT code (6 atoms): 11 s on 16 vCPUs (AMD EPYC).", "HSE06 relaxation of the host's own cell in our DFT code (6 atoms): 34 s on 8 vCPUs (Intel Xeon).", "HSE06 band edges of the host in our DFT code (6 atoms): 11 s on 8 vCPUs (AMD EPYC).", "HSE06 relaxation, with a search for lower states, in our DFT code, 2 runs (78 atoms): 19 to 36 s each on one H200.", "DD-RSH-CAM single point, with a search for lower states, in our DFT code (78 atoms): 417 s on 8 vCPUs (AMD EPYC).", "DD-RSH-CAM relaxation, with a search for lower states, in our DFT code (78 atoms): 310 s on 8 vCPUs (AMD EPYC).", "DD-RSH-CAM band edges of the host in our DFT code (6 atoms): 13 s on 16 vCPUs (AMD EPYC).", "DD-RSH-CAM relaxation of the host's own cell in our DFT code (6 atoms): 21 s on 8 vCPUs (AMD EPYC).", "DD-RSH-CAM band edges of the host in our DFT code (6 atoms): 43 s on 8 vCPUs (Intel Xeon).", "DD-RSH-CAM relaxation, with a search for lower states, in our DFT code, 2 runs (78 atoms): 29 to 63 s each on one H200.", "HSE06 single point, with a search for lower states, in our DFT code (78 atoms): 10 s on one H200.", "DD-RSH-CAM single point, with a search for lower states, in our DFT code (78 atoms): 12 s on one H200.", "HSE06 single point of a reference in our DFT code, 2 runs (2 to 4 atoms): 10 to 15 s each on 8 vCPUs (AMD EPYC).", "r²SCAN single point, with a search for lower states, in our DFT code, 3 runs (78 atoms): 48 to 83 s each on 8 vCPUs (AMD EPYC, Intel Xeon).", "r²SCAN single point of a reference in our DFT code, 2 runs (2 to 4 atoms): 4 to 9 s each on 8 vCPUs (AMD EPYC, Intel Xeon)."]}